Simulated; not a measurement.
{"formula": "BaZnGaF7", "space_group": "P2_1/c", "property": "point defect", "of": {"defect": "O on F's site", "site": ["F", "4e", 0.0152, 0.5209, 0.7254]}, "method": {"name": "HSE06 supercell at one k-point, with the atoms held where r²SCAN left them after a search in PBEsol, and corrected for its size", "program": "VASP 6.6.1, with our DFT code for the band gap and the permittivities, and pydefect 0.10.1 for the correction"}, "notes": ["Each charge's spin was chosen at a k-point that splits degenerate levels, and in PBEsol unless another came close there, so a higher one may be the true one. Only the nearest neighbours are listed, so longer bonds may be left out.", "The remaining notes are on the crystal's structure and ground state.", "The gap of a halide in r²SCAN is typically 25 to 35% too narrow, by our tests."], "caution": "Some of these results are doubtful; see the notes after them.", "values": {"host_band_gap_eV": 7.4, "stable_charges": [1, 0, -1], "transition_levels": [{"charges": "+1/0", "above_valence_band_eV": 0.94, "below_conduction_band_eV": 6.46}, {"charges": "0/-1", "above_valence_band_eV": 3.11, "below_conduction_band_eV": 4.3}]}, "structure": {"cell": {"a": 5.381, "b": 10.792, "c": 9.053, "beta": 94.91}, "sites": [["Ba", "4e", 0.2221, 0.1682, 0.0406], ["Zn", "4e", 0.1825, 0.5631, 0.1145], ["Ga", "4e", 0.31, 0.6204, 0.7388], ["F", "4e", 0.0152, 0.5209, 0.7254], ["F", "4e", 0.1106, 0.7329, 0.2096], ["F", "4e", 0.1509, 0.095, 0.5018], ["F", "4e", 0.2886, 0.5919, 0.5304], ["F", "4e", 0.3327, 0.6511, 0.9431], ["F", "4e", 0.4007, 0.2112, 0.7798], ["F", "4e", 0.4997, 0.5294, 0.2376]], "relaxed_in": "r²SCAN", "starting_structure": "a measured one from the Crystallography Open Database"}, "ground_state": {"method": "r²SCAN", "program": "our DFT code", "energy_above_hull_meV_per_atom": 0, "magnetic_order": "none"}, "notes_on_the_results": {"notes": ["Charges from +1 to −1 were calculated, in a supercell of 80 atoms whose images lie 10.1 Å apart. There, at one mean-value k-point, away from Γ, VASP relaxed 14 defect structures with PBEsol, and then, with r²SCAN, the best at each charge that the defect held. A relaxation stops, often at its first step in the second functional, once it is predicted to gain under 4 meV more in the first or 8 meV in the second, and that gain is counted. One that runs out of steps may have up to 50 meV left. The size correction (after Kumagai and Oba) uses a static permittivity of 8.1 to 10.3 by axis. Of three sites it is on the one that is lowest at a charge of −1, by 0.14 and 0.64 eV in PBEsol. Its other charges were started only there, and on another site its levels may differ. Of the seven sites that F has, only three were calculated.", "VASP then ran HSE06 on three of the defect's structures and on the perfect cell, with the atoms held. Those are the states that were stable in r²SCAN or might become so, and the hybrid hasn't tested any other charge. The valence-band top is the perfect cell's highest level, moved by r²SCAN's step from its k-point to the true top, and the gap of 7.4 eV is HSE06's by our DFT code.", "As the Fermi level rises through the gap, the defect's charge goes from +1 to 0, then −1. (+1/0) lies 0.94 eV above the valence-band top and 6.46 eV below the conduction-band bottom. (0/−1) lies 3.11 eV above the valence-band top and 4.30 eV below the conduction-band bottom.", "Counting from the valence-band top, the study from r²SCAN's energies, in the same gap, has (+1/0) at 1.36 eV; (0/−1) at 3.14 eV.", "At a charge of −1, it has 1 Ga at 1.81 Å and 1 Zn at 1.91 Å, where F had 1 Ga at 1.91 Å and 1 Zn at 2.08 Å. At a charge of 0, with one unpaired electron and 90% of the atoms' spin on one O, it has 1 Ga at 1.92 Å and 1 Zn at 2.00 Å, where F had 1 Ga at 1.91 Å and 1 Zn at 2.08 Å. At a charge of +1, with two unpaired electrons and 74% of the atoms' spin on one O, it has 1 Zn at 2.01 Å, 1 Ga at 2.05 Å and 2 F at 2.44 Å, where F had 1 Ga at 1.91 Å, 1 Zn at 2.08 Å and 1 F at 2.51 Å, and lies 0.3 Å off the site.", "At a charge of +1, HSE06 leaves a force of 0.8 eV/Å, net of any in the perfect cell, on an atom, so that state might gain up to some tenths of an eV by relaxing.", "In the study in r²SCAN, the last hole at a charge of +1 is bound hardly more deeply, if at all, than one that traps itself in the perfect crystal, which gains 1.51 eV with its self-interaction avoided. So it may belong or pass to the host, and that charge may not be stable. HSE06 often makes so wide a gap too narrow, by a few tenths of an eV or, in the widest, by over 2 eV, so levels may lie further from one edge or both than is given, and one just inside the true gap may be missed."], "on_the_method": {"known_error": "Only two deep acceptors' levels were checked, which were 0.06 and 0.13 eV deeper than measured."}}, "run_times": {"this_property": ["Our DFT code, r²SCAN single point (40 atoms, 24 k-points): 7 s on 16 vCPUs (AMD EPYC 9R45).", "Our DFT code, HSE06 single point with band energies (40 atoms, 12 k-points, bands at 1 k-point): 6.2 min on 16 vCPUs (Intel Xeon).", "Our DFT code, r²SCAN single point with band energies (40 atoms, 40 k-points, bands at 4 k-points): 14 s on 16 vCPUs (AMD EPYC).", "Our DFT code, r²SCAN DFPT Γ-point phonons, permittivity and Born charges with their ground state (40 atoms, 24 k-points, further k-points of its own for the field's response): 2.0 min on 16 vCPUs (AMD EPYC).", "pydefect, finite-size charge corrections, 16 runs: 1 to 3 s each on 4 vCPUs, summing to 36 s.", "Its runs, timed or not, include those on the perfect crystal, and the semilocal search for the defect's structures."]}}